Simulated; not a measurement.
{"formula": "Zr2CoRh", "space_group": "Pmc2_1", "property": "Bader charges", "method": {"name": "r²SCAN, with Bader's analysis of the density", "program": "our DFT code", "known_error": "In our tests on over 100 crystals, our DFT code's and VASP's mean charges of an element differed by 0.01 e in the median, and by about 0.3 e at most, in perchlorates, where our DFT code's match a calculation with all the electrons."}, "notes": ["A Bader charge is not an oxidation state: in a salt it's usually smaller, and in an alloy it also counts how the atoms share the space.", "Our own script averages the atoms' charges, and gives any maximum of the density on a bond between two like atoms of a non-metal or metalloid to those atoms.", "Electrons between the atoms, as in an electride, count as an atom's unless the density has a maximum there.", "The remaining notes are on the crystal's structure and ground state.", "r²SCAN puts the magnetic metals Cr, Fe and Co too low in energy beside many of their compounds, so one that has been made can seem unstable, most of all where that element is among its competing phases.", "r²SCAN can give a metal moments that are too large, or that the real one lacks, and can choose the wrong order."], "structure": {"cell": {"a": 4.356, "b": 5.187, "c": 6.098}, "sites": [["Zr", "2a", 0, 0.1224, 0], ["Zr", "2b", 0.5, 0.3982, 0.353], ["Co", "2a", 0, 0.4175, 0.6285], ["Rh", "2b", 0.5, 0.0883, 0.7188]], "relaxed_in": "r²SCAN", "starting_structure": "a calculated one from the Open Quantum Materials Database"}, "values": {"mean_charges_e": {"Zr": 1.47, "Co": -1.27, "Rh": -1.67}, "mean_basin_volumes_Å3": {"Zr": 14.3, "Co": 18.3, "Rh": 22.1}}, "ground_state": {"method": "r²SCAN", "program": "our DFT code", "energy_above_hull_meV_per_atom": 75, "magnetic_order": "antiferromagnetic"}, "run_times": {"this_property": ["Our DFT code, r²SCAN single point with Bader charges (16 atoms, 336 k-points, spin-polarised): 1.7 min on 16 vCPUs (AMD EPYC)."]}}